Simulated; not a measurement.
{"material": "amorphous Zn₀.₆Y₀.₄O₁.₂ on monolayer WS₂", "family": "amorphous insulators on monolayer channels", "design": {"channel": "WS2", "host": "Zn", "guest": "Y", "share": 0.4, "nitrogen": 0}, "what": "one periodic stack of amorphous Zn₀.₆Y₀.₄O₁.₂ and monolayer WS₂, with two interfaces", "formula": "W12Y24Zn36H8O76S24", "method": "A stack is periodic, with one perfect trigonal prismatic sheet of 12 formula units between the two faces of a film of the insulator. The film was melted and quenched alone by the learned potential PET-MAD, with every mass set to 25 u, and four hydrogens on each face, which extra anions balance (two H₂O in an oxide). Restraints kept it within 21 Å, the anions apart, and each hydrogen on an anion near its face. That potential, with D3's dispersion, laid the sheet on the film and set the stack's height. Then r²SCAN+rVV10 relaxed its atoms for up to about eight steps at Γ, and r²SCAN at one other k-point lined up the sheet and the film's middle by the potentials at their atoms. The insulator's edges are medians over 6 cells of the glass alone, which PET-MAD quenched and r²SCAN relaxed. They are from PBE0 with 1/ε∞ of exact exchange, in one snapshot of PET-MAD's zero-point and 300 K vibrations. The sheet is cut from the 2H crystal, as r²SCAN+rVV10 relaxes that. Its edges are the free sheet's in HSE06, each moved as spin–orbit coupling moves r²SCAN's. The code is our DFT code, but for the crystal, the spin–orbit shifts and the glass's ε∞, which are VASP's.", "check_against_measurements": {"summary": "This method failed its check, against 20 barriers for holes by photoemission on MoS₂ and WS₂ of one or more layers. A change of insulator was 1.31 eV off (root mean square), where 0.5 was allowed and predicting no change gives 1.28. The values were 1.0 eV off, and the worst, one each of TiO₂ and ZnO, 2.5 eV. Three changes of channel on silica were 0.95 eV off, against 0.57. Six conduction edges by internal photoemission were from 0.4 eV too low to 1.4 eV too high. These figures are from before hydrogen was tethered to the anions in the melt. The channel's gap, which the barrier for electrons subtracts, is unchecked, as are the density, the permittivity and the bonds.", "properties": {}}, "caveats": ["The barriers rest on the dipoles of the film's faces, which the potential and the assumed amount of hydrogen set, and the standard errors leave that out. The potential feels no long-range field, and nothing keeps a film unpolarised. So a stack's barriers are for the film's middle, between faces whose own can differ by 2 eV. An insulator that is grown on a sheet may meet it quite differently, and its screening of the sheet's gap isn't included.", "A stack has a gap if r²SCAN gives it over 0.3 eV at its one k-point. The others are averaged in, and the mean is unsound if they are the majority.", "By our own rule, a cell is partly crystallised if its cations' strongest Bragg peak is over half a perfect crystal's. Glassy ones have 0.15 to 0.4 of it, and some lie between.", "The hybrid's gaps of these glasses can miss those of real films by about 2 eV either way. Silica's is 9.9 eV against a measured 8.9 (Afanas'ev and Stesmans, 2000).", "The quick quench leaves defects in some films, such as molecules of water, or silicon with under four anions."], "this_stack": {"electron_barrier_ev": 1.647, "hole_barrier_ev": 0.462, "r2scan_gap_at_one_k_point_ev": 1.491}, "mean_of_all_stacks": {"electron_barrier_ev": 1.341, "hole_barrier_ev": 0.764, "percent_with_a_gap": 100.0}, "partly_crystallised": false, "strongest_bragg_peak_of_the_cations": 0.167, "closest_pair_across_without_hydrogen": {"atoms": "S–Zn", "angstrom": 2.55}, "hydrogens_on_no_anion": 0, "oxygens_with_two_or_more_hydrogens": 0, "quench_ps": 15.6, "structure_from_learned_potential": {"lattice_angstrom": [[10.97, 0.0, 0.0], [-5.485, 9.5, 0.0], [0.0, 0.0, 25.575]], "sites_fractional": [["W", 0.1347, 0.6492, 0.0549], ["S", 0.7986, 0.3164, 0.9935], ["S", 0.7999, 0.3142, 0.1162], ["W", 0.2999, 0.9819, 0.0544], ["S", 0.9671, 0.6458, 0.9934], ["S", 0.968, 0.6519, 0.1156], ["W", 0.1339, 0.1493, 0.0542], ["S", 0.8002, 0.8143, 0.9918], ["S", 0.8054, 0.8205, 0.1122], ["W", 0.2993, 0.4819, 0.0558], ["S", 0.9695, 0.1519, 0.992], ["S", 0.9655, 0.1474, 0.1148], ["W", 0.4656, 0.8169, 0.0546], ["S", 0.1351, 0.4826, 0.9939], ["S", 0.1328, 0.4822, 0.1166], ["W", 0.4667, 0.3164, 0.0557], ["S", 0.1361, 0.9848, 0.9923], ["S", 0.133, 0.9819, 0.1152], ["W", 0.6349, 0.6501, 0.0546], ["S", 0.3017, 0.3175, 0.9943], ["S", 0.2992, 0.315, 0.1166], ["W", 0.8017, 0.9843, 0.0519], ["S", 0.4654, 0.6504, 0.9953], ["S", 0.4685, 0.6507, 0.116], ["W", 0.6331, 0.1497, 0.0541], ["S", 0.2997, 0.8153, 0.993], ["S", 0.301, 0.8171, 0.1162], ["W", 0.8011, 0.4826, 0.0554], ["S", 0.4659, 0.151, 0.994], ["S", 0.4667, 0.1484, 0.1158], ["W", 0.9696, 0.8166, 0.0527], ["S", 0.634, 0.4818, 0.995], ["S", 0.6349, 0.4844, 0.1164], ["W", 0.9673, 0.3158, 0.0544], ["S", 0.632, 0.983, 0.9921], ["S", 0.6345, 0.9829, 0.1131], ["O", 0.6949, 0.8321, 0.4098], ["Zn", 0.2915, 0.2229, 0.516], ["Zn", 0.0469, 0.5383, 0.4654], ["O", 0.3162, 0.4239, 0.529], ["Zn", 0.2247, 0.8245, 0.3736], ["Zn", 0.0939, 0.7219, 0.6518], ["Zn", 0.2096, 0.3723, 0.7881], ["Y", 0.7388, 0.5401, 0.7136], ["Zn", 0.7986, 0.5532, 0.4901], ["O", 0.465, 0.7863, 0.8447], ["Y", 0.5148, 0.0756, 0.5793], ["O", 0.2866, 0.27, 0.622], ["O", 0.5491, 0.1463, 0.8758], ["Zn", 0.1542, 0.6537, 0.2502], ["Y", 0.5243, 0.3109, 0.4393], ["O", 0.7474, 0.5392, 0.5635], ["Zn", 0.71, 0.1924, 0.3739], ["O", 0.4004, 0.4963, 0.392], ["O", 0.5775, 0.6986, 0.3164], ["O", 0.7644, 0.7241, 0.6686], ["O", 0.7033, 0.7634, 0.214], ["O", 0.0321, 0.7513, 0.5885], ["O", 0.1706, 0.7741, 0.8176], ["O", 0.9182, 0.5362, 0.6641], ["O", 0.826, 0.6511, 0.3428], ["O", 0.3874, 0.5331, 0.8035], ["Y", 0.7912, 0.1904, 0.4873], ["O", 0.6452, 0.0582, 0.3169], ["Zn", 0.9537, 0.4414, 0.7244], ["Zn", 0.6136, 0.8807, 0.3458], ["O", 0.9007, 0.3509, 0.8659], ["O", 0.2848, 0.1054, 0.8255], ["Y", 0.4268, 0.9804, 0.2794], ["O", 0.2093, 0.8446, 0.2427], ["Zn", 0.7666, 0.7279, 0.2836], ["O", 0.0055, 0.2083, 0.5012], ["O", 0.8613, 0.1873, 0.408], ["O", 0.7798, 0.3582, 0.3299], ["Zn", 0.9872, 0.0261, 0.4958], ["Zn", 0.1656, 0.3479, 0.2589], ["Zn", 0.6614, 0.45, 0.3237], ["O", 0.443, 0.7062, 0.4778], ["O", 0.0776, 0.2072, 0.8236], ["O", 0.7327, 0.4843, 0.8727], ["O", 0.9417, 0.9184, 0.2846], ["Y", 0.3642, 0.6813, 0.5574], ["Zn", 0.1347, 0.1025, 0.7799], ["O", 0.7454, 0.2259, 0.5805], ["Zn", 0.3349, 0.5056, 0.4604], ["O", 0.3544, 0.3698, 0.2536], ["Zn", 0.2253, 0.0599, 0.4011], ["O", 0.0015, 0.7959, 0.8849], ["Zn", 0.4629, 0.1546, 0.7982], ["O", 0.5988, 0.6992, 0.5717], ["Zn", 0.5873, 0.6353, 0.391], ["O", 0.0243, 0.3228, 0.6159], ["Y", 0.8999, 0.457, 0.5832], ["O", 0.6901, 0.65, 0.7787], ["O", 0.173, 0.555, 0.8658], ["O", 0.7308, 0.0311, 0.2232], ["O", 0.1189, 0.6487, 0.341], ["O", 0.9224, 0.5743, 0.7685], ["O", 0.5471, 0.1831, 0.2394], ["O", 0.3667, 0.5852, 0.6336], ["O", 0.4947, 0.3013, 0.354], ["O", 0.8592, 0.4136, 0.494], ["Zn", 0.1173, 0.3661, 0.5473], ["O", 0.5512, 0.3342, 0.7622], ["Y", 0.8348, 0.7633, 0.5858], ["Zn", 0.5464, 0.9804, 0.8475], ["O", 0.9751, 0.2422, 0.246], ["O", 0.1454, 0.0384, 0.5383], ["Y", 0.2833, 0.6774, 0.7785], ["Y", 0.4812, 0.615, 0.2408], ["O", 0.2187, 0.7752, 0.7065], ["Y", 0.0707, 0.2382, 0.4105], ["O", 0.4081, 0.8195, 0.3681], ["Y", 0.4644, 0.9143, 0.4517], ["Y", 0.5571, 0.4729, 0.8263], ["Zn", 0.1055, 0.9106, 0.2789], ["O", 0.4734, 0.824, 0.2405], ["O", 0.2936, 0.2337, 0.4396], ["O", 0.6417, 0.5141, 0.2554], ["O", 0.2525, 0.9927, 0.3339], ["Zn", 0.9283, 0.5488, 0.3282], ["Zn", 0.6527, 0.8111, 0.4969], ["O", 0.6376, 0.98, 0.51], ["Zn", 0.9108, 0.1951, 0.8421], ["Zn", 0.425, 0.9299, 0.6977], ["O", 0.6669, 0.5445, 0.4397], ["Zn", 0.7273, 0.317, 0.8935], ["O", 0.4119, 0.0673, 0.6529], ["O", 0.9299, 0.9964, 0.6242], ["O", 0.1537, 0.4754, 0.4281], ["Y", 0.5114, 0.4527, 0.5798], ["O", 0.738, 0.0317, 0.8235], ["O", 0.9915, 0.6894, 0.46], ["Zn", 0.1197, 0.1058, 0.6071], ["O", 0.4665, 0.5069, 0.8997], ["O", 0.2555, 0.5575, 0.2634], ["Zn", 0.4949, 0.3199, 0.2403], ["O", 0.5138, 0.0285, 0.7676], ["O", 0.7491, 0.9518, 0.7152], ["Zn", 0.9043, 0.0472, 0.253], ["Y", 0.4021, 0.2385, 0.6911], ["O", 0.2676, 0.9251, 0.4399], ["O", 0.4699, 0.771, 0.7292], ["Y", 0.6337, 0.8103, 0.786], ["O", 0.5784, 0.9466, 0.6292], ["Zn", 0.3686, 0.5996, 0.877], ["Y", 0.964, 0.5822, 0.8525], ["Zn", 0.3503, 0.3373, 0.337], ["O", 0.171, 0.3253, 0.3366], ["O", 0.0468, 0.9322, 0.7398], ["O", 0.5933, 0.1526, 0.4373], ["Y", 0.5766, 0.7606, 0.6587], ["O", 0.3555, 0.8781, 0.5378], ["O", 0.9446, 0.5118, 0.2449], ["O", 0.8444, 0.8328, 0.5027], ["Y", 0.1499, 0.8445, 0.5159], ["Y", 0.7767, 0.2468, 0.2558], ["O", 0.8301, 0.2474, 0.7081], ["O", 0.2339, 0.2632, 0.7282], ["O", 0.1402, 0.4733, 0.7396], ["O", 0.4826, 0.2626, 0.5315], ["Zn", 0.7156, 0.1015, 0.7531], ["Y", 0.8748, 0.7874, 0.4146], ["Zn", 0.8978, 0.9122, 0.6986], ["O", 0.0308, 0.0101, 0.4191], ["O", 0.13, 0.5582, 0.5418], ["Y", 0.2729, 0.5756, 0.352], ["Zn", 0.1712, 0.929, 0.8529], ["Y", 0.2042, 0.3977, 0.6689], ["Y", 0.8154, 0.1231, 0.6396], ["O", 0.5647, 0.4271, 0.658], ["Zn", 0.0728, 0.7784, 0.7545], ["H", 0.7338, 0.7118, 0.1925], ["H", 0.5729, 0.8928, 0.2321], ["H", 0.7358, 0.0136, 0.1866], ["H", 0.8959, 0.552, 0.2266], ["H", 0.5227, 0.5355, 0.9308], ["H", 0.1101, 0.4565, 0.8739], ["H", 0.4797, 0.1279, 0.9027], ["H", 0.9477, 0.8213, 0.907]]}, "structure_after_r2scan": {"lattice_angstrom": [[10.97, 0.0, 0.0], [-5.485, 9.5, 0.0], [0.0, 0.0, 25.575]], "sites_fractional": [["W", 0.0543, 0.6615, 0.0541], ["S", 0.7194, 0.3276, 0.9935], ["S", 0.7204, 0.3262, 0.1156], ["W", 0.2199, 0.9937, 0.0541], ["S", 0.8851, 0.6587, 0.9934], ["S", 0.8879, 0.6623, 0.1157], ["W", 0.0535, 0.1615, 0.0534], ["S", 0.7215, 0.8288, 0.9914], ["S", 0.719, 0.8301, 0.1124], ["W", 0.2201, 0.4943, 0.0532], ["S", 0.8885, 0.1633, 0.9911], ["S", 0.8869, 0.1616, 0.1142], ["W", 0.3868, 0.828, 0.0538], ["S", 0.0533, 0.4955, 0.9923], ["S", 0.0548, 0.4945, 0.1153], ["W", 0.3861, 0.3272, 0.0541], ["S", 0.0543, 0.9948, 0.9926], ["S", 0.0526, 0.9945, 0.1154], ["W", 0.5532, 0.6605, 0.0528], ["S", 0.2206, 0.3277, 0.9919], ["S", 0.2191, 0.3278, 0.1152], ["W", 0.7201, 0.9964, 0.052], ["S", 0.3867, 0.6617, 0.9919], ["S", 0.387, 0.6604, 0.1148], ["W", 0.5522, 0.1598, 0.0542], ["S", 0.2203, 0.8276, 0.9924], ["S", 0.221, 0.8278, 0.1157], ["W", 0.7195, 0.4941, 0.0551], ["S", 0.3859, 0.1604, 0.9927], ["S", 0.3864, 0.1606, 0.1159], ["W", 0.8869, 0.828, 0.0536], ["S", 0.5535, 0.4914, 0.993], ["S", 0.5517, 0.495, 0.1158], ["W", 0.888, 0.3283, 0.0535], ["S", 0.5515, 0.9943, 0.9917], ["S", 0.5542, 0.9942, 0.1151], ["O", 0.7159, 0.8195, 0.41], ["Zn", 0.3121, 0.2182, 0.5149], ["Zn", 0.0698, 0.5329, 0.4664], ["O", 0.3388, 0.4175, 0.5286], ["Zn", 0.2425, 0.8116, 0.3743], ["Zn", 0.1134, 0.7213, 0.6519], ["Zn", 0.2176, 0.3707, 0.7894], ["Y", 0.7537, 0.5421, 0.7148], ["Zn", 0.8222, 0.548, 0.491], ["O", 0.4711, 0.801, 0.8408], ["Y", 0.5343, 0.0755, 0.5785], ["O", 0.3027, 0.2701, 0.6229], ["O", 0.5555, 0.1545, 0.8765], ["Zn", 0.1714, 0.6369, 0.2513], ["Y", 0.5478, 0.3022, 0.4395], ["O", 0.7677, 0.5346, 0.5641], ["Zn", 0.7333, 0.177, 0.374], ["O", 0.4214, 0.4889, 0.3922], ["O", 0.6063, 0.6864, 0.3152], ["O", 0.7867, 0.7265, 0.6693], ["O", 0.7263, 0.7329, 0.2086], ["O", 0.0521, 0.7473, 0.5877], ["O", 0.1831, 0.7708, 0.8176], ["O", 0.9361, 0.5389, 0.6643], ["O", 0.8499, 0.6373, 0.3431], ["O", 0.3882, 0.5283, 0.8114], ["Y", 0.8145, 0.1837, 0.4885], ["O", 0.6743, 0.0439, 0.3153], ["Zn", 0.9709, 0.4444, 0.7241], ["Zn", 0.6403, 0.8677, 0.3462], ["O", 0.9081, 0.3554, 0.8733], ["O", 0.3026, 0.1112, 0.8291], ["Y", 0.4474, 0.9604, 0.2813], ["O", 0.2333, 0.8297, 0.242], ["Zn", 0.7927, 0.711, 0.2817], ["O", 0.0288, 0.2021, 0.5024], ["O", 0.8838, 0.1737, 0.4095], ["O", 0.8004, 0.3422, 0.3296], ["Zn", 0.0082, 0.0184, 0.4956], ["Zn", 0.1866, 0.334, 0.2598], ["Zn", 0.6854, 0.4396, 0.3238], ["O", 0.4634, 0.702, 0.4781], ["O", 0.0863, 0.2064, 0.8261], ["O", 0.7467, 0.4968, 0.8732], ["O", 0.9626, 0.9005, 0.2809], ["Y", 0.3889, 0.6851, 0.5584], ["Zn", 0.1506, 0.1062, 0.7823], ["O", 0.7653, 0.2211, 0.5805], ["Zn", 0.3574, 0.5031, 0.4606], ["O", 0.3787, 0.3573, 0.2541], ["Zn", 0.2471, 0.0504, 0.4], ["O", 0.0285, 0.8009, 0.8897], ["Zn", 0.4791, 0.166, 0.7968], ["O", 0.6174, 0.6945, 0.5734], ["Zn", 0.6105, 0.6218, 0.3903], ["O", 0.0427, 0.3227, 0.616], ["Y", 0.9226, 0.4531, 0.5839], ["O", 0.6964, 0.6527, 0.7771], ["O", 0.1847, 0.5633, 0.8751], ["O", 0.7539, 0.0105, 0.2176], ["O", 0.1417, 0.6397, 0.3384], ["O", 0.9365, 0.5741, 0.7696], ["O", 0.5676, 0.1629, 0.2395], ["O", 0.3809, 0.5902, 0.6356], ["O", 0.5176, 0.2936, 0.3538], ["O", 0.8817, 0.4072, 0.4949], ["Zn", 0.1417, 0.3636, 0.5477], ["O", 0.5667, 0.3455, 0.7628], ["Y", 0.8544, 0.7591, 0.5864], ["Zn", 0.5552, 0.9944, 0.8434], ["O", 0.9966, 0.2257, 0.2437], ["O", 0.1669, 0.0349, 0.5389], ["Y", 0.3, 0.6807, 0.777], ["Y", 0.5045, 0.6004, 0.2414], ["O", 0.2392, 0.7809, 0.7068], ["Y", 0.0953, 0.2315, 0.4118], ["O", 0.4319, 0.8136, 0.3656], ["Y", 0.4866, 0.9084, 0.4509], ["Y", 0.5688, 0.4849, 0.8278], ["Zn", 0.1289, 0.896, 0.2782], ["O", 0.4964, 0.8081, 0.2389], ["O", 0.3172, 0.2247, 0.4385], ["O", 0.6701, 0.4974, 0.2533], ["O", 0.2739, 0.98, 0.3332], ["Zn", 0.9502, 0.5306, 0.3298], ["Zn", 0.6747, 0.8045, 0.4958], ["O", 0.658, 0.973, 0.5107], ["Zn", 0.9254, 0.2071, 0.8453], ["Zn", 0.4497, 0.934, 0.6955], ["O", 0.689, 0.5353, 0.4401], ["Zn", 0.7308, 0.3257, 0.8941], ["O", 0.4342, 0.0743, 0.6519], ["O", 0.9477, 0.995, 0.6247], ["O", 0.1749, 0.4696, 0.4278], ["Y", 0.5337, 0.4507, 0.5782], ["O", 0.7509, 0.0444, 0.8255], ["O", 0.0136, 0.6836, 0.4601], ["Zn", 0.1375, 0.1041, 0.6058], ["O", 0.555, 0.6206, 0.8934], ["O", 0.2786, 0.5448, 0.2633], ["Zn", 0.5165, 0.3015, 0.2428], ["O", 0.531, 0.0409, 0.7652], ["O", 0.7678, 0.9541, 0.7178], ["Zn", 0.9276, 0.0314, 0.2498], ["Y", 0.4194, 0.2418, 0.6904], ["O", 0.2891, 0.9153, 0.4391], ["O", 0.4905, 0.7733, 0.7313], ["Y", 0.6533, 0.8215, 0.7899], ["O", 0.5928, 0.942, 0.6315], ["Zn", 0.3842, 0.6246, 0.8794], ["Y", 0.9783, 0.5849, 0.8535], ["Zn", 0.3712, 0.3276, 0.3385], ["O", 0.1919, 0.316, 0.3371], ["O", 0.0602, 0.9326, 0.7445], ["O", 0.6167, 0.1447, 0.4374], ["Y", 0.5952, 0.7561, 0.6613], ["O", 0.3774, 0.8776, 0.5375], ["O", 0.9633, 0.4916, 0.2442], ["O", 0.8659, 0.8246, 0.5027], ["Y", 0.1711, 0.841, 0.5157], ["Y", 0.7962, 0.2266, 0.2565], ["O", 0.8456, 0.2505, 0.7072], ["O", 0.2515, 0.2649, 0.7304], ["O", 0.1563, 0.4736, 0.7397], ["O", 0.5037, 0.2568, 0.5314], ["Zn", 0.7349, 0.1089, 0.7537], ["Y", 0.8975, 0.7782, 0.4144], ["Zn", 0.9174, 0.9141, 0.6994], ["O", 0.0525, 0.0011, 0.4192], ["O", 0.1543, 0.5558, 0.5421], ["Y", 0.2944, 0.5664, 0.3517], ["Zn", 0.1925, 0.9291, 0.8517], ["Y", 0.2219, 0.3977, 0.669], ["Y", 0.8326, 0.1205, 0.6406], ["O", 0.5793, 0.4343, 0.6586], ["Zn", 0.0891, 0.7785, 0.7537], ["H", 0.7481, 0.6646, 0.1937], ["H", 0.5956, 0.8792, 0.2314], ["H", 0.746, 0.9664, 0.1842], ["H", 0.9073, 0.5294, 0.2296], ["H", 0.6178, 0.6777, 0.9203], ["H", 0.1276, 0.4646, 0.8841], ["H", 0.4714, 0.1374, 0.8951], ["H", 0.9678, 0.8298, 0.9057]]}, "definitions": "The barrier for holes is the channel's valence edge less the insulator's, and that for electrons is the insulator's conduction edge less the channel's. By our own rule, the glass's valence edge passes over one filled level for every 20 anions, which in oxides usually puts it 0.2 to 0.7 eV under the highest, and with nitrogen can put it further. Its conduction edge passes over up to as many empty levels that are spread over fewer than ten atoms.", "run_times": ["r²SCAN and HSE06 on the channel in our DFT code, 2 runs (3 to 12 atoms): 22 to 28 s each on 16 vCPUs (AMD EPYC, Intel Xeon).", "melt, quench and vibrations of the glass with PET-MAD, 6 runs (121 atoms): 2,053 to 3,051 s each on 4 vCPUs (AMD EPYC).", "r²SCAN relaxation of the glass in our DFT code, 6 runs (121 atoms): 161 to 612 s each on 16 vCPUs (AMD EPYC).", "levels of the glass in our DFT code, once with HSE06 and twice with dielectric-dependent PBE0, 6 runs (121 atoms): 383 to 697 s each on 16 vCPUs (AMD EPYC, Intel Xeon).", "melt and quench of the film with PET-MAD, 16 runs (144 atoms): 1,755 to 3,097 s each on 4 vCPUs (AMD EPYC, Intel Xeon).", "relaxation of the sheet on the film with PET-MAD and D3, 16 runs (180 atoms): 437 to 647 s each on 4 vCPUs (AMD EPYC, Intel Xeon).", "r²SCAN+rVV10 relaxation of the stack in our DFT code, 16 runs (180 atoms): 72 to 144 s each on 16 vCPUs (AMD EPYC, Intel Xeon)."]}